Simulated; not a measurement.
{"formula": "Y3N2S", "space_group": "P6_3/mmc", "property": "orbital make-up of the electronic states", "method": {"name": "r²SCAN, with Löwdin's projections of the states", "program": "our DFT code", "known_error": "In our tests on 61 crystals, our DFT code and VASP agreed within 0.05 eV on a centre and 1 point on a share nine times in ten, but another choice of orbitals often changes a share by 10 to 60% of itself, and typically moves a centre by 0.1 eV, or by 0.3 for an early metal's d and 0.7 for a metal's p."}, "notes": ["Our DFT code projects the states on free atoms' orbitals, made orthogonal by Löwdin's method, and our own script averages over energy, so counts and shares are approximate.", "A shell's centre is the mean energy of the middle 80% of its filled states, over all its element's atoms, and its marks are the means around their 10% and 90% points. Its count includes its share of the bonds, so a formally empty shell has one too.", "What a shell has below the lowest energy that is counted, as in the 2s bands of N, O and F, is left out, so its count can be short.", "Energies are from the Fermi level, and states are counted down to −12 eV. A shell may have gaps between its marks, so its centre is a mean and needn't be a level. Weight in a distant band can pull a mark far out, and the centre too.", "Densities of states are of both spins, and are converged to about 5%, except beside narrow peaks and in dips. Those at the Fermi level are averaged over about 0.1 eV, so beside a steep edge they take in its tail.", "The rest of the states lies in shells that aren't named, such as most elements' outer s, or in no orbital, as between the atoms. Most metals' empty p shells aren't projected on, so their neighbours' counts and shares take in part of that weight.", "The d shell of Y is wide enough to take in part of the neighbours' states, so its weight in the filled states and at the Fermi level can be too high."], "structure": {"cell": {"a": 3.56, "c": 18.309}, "sites": [["Y", "2a", 0, 0, 0], ["Y", "4f", "1/3", "2/3", 0.1462], ["N", "4f", "1/3", "2/3", 0.5796], ["S", "2b", 0, 0, 0.25]], "relaxed_in": "r²SCAN", "starting_structure": "a calculated one from the Open Quantum Materials Database"}, "values": {"filled_shells": {"Y 4d": {"electrons_per_atom": 1.6, "centre_eV": -3.63, "lower_mark_eV": -5.5, "upper_mark_eV": -0.5}, "N 2p": {"electrons_per_atom": 4.2, "centre_eV": -3.76, "lower_mark_eV": -4.8, "upper_mark_eV": -3.2}, "S 3p": {"electrons_per_atom": 4.7, "centre_eV": -4.72, "lower_mark_eV": -6.0, "upper_mark_eV": -3.2}}, "states_at_the_fermi_level_per_eV_per_atom": 0.19, "mean_states_per_eV_per_atom_in_ranges_from_the_fermi_level": {"−1.5 to 0 eV": 0.11, "−0.3 to 0 eV": 0.18, "0 to 0.3 eV": 0.23, "0 to 1.5 eV": 0.34}, "shares_at_the_fermi_level_percent": {"Y 4d": 89, "N 2p": 5, "S 3p": 3, "the rest": 3}, "states_at_the_fermi_level_per_eV_per_atom_of_its_element": {"Y 4d": 0.34, "N 2p": 0.028, "S 3p": 0.03}}, "ground_state": {"method": "r²SCAN", "program": "our DFT code", "energy_above_hull_meV_per_atom": 8, "magnetic_order": "none"}, "notes_on_the_results": {"notes": ["Within 1.5 eV of the Fermi level the density of states, per eV and atom and averaged over about 0.1 eV, is highest (0.60) at +1.20 eV. It stays above half of that from +0.73 to +1.43 eV. Unaveraged, it is under 0.002, as in a gap or a very light band, from about −2.27 to −1.27 eV.", "The remaining notes are on the crystal's structure and ground state.", "The crystal lies 8 meV per atom above another structure of this formula, one from OQMD in space group P-3m1."]}, "run_times": {"this_property": ["Our DFT code, r²SCAN single point with density of states (12 atoms, 432 k-points, 1,764-point k-mesh for the density of states): 12 s on 16 vCPUs (AMD EPYC)."]}}